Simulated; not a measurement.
{"material": "amorphous SiO₂/largely crystalline HfO₂ with an oxide layer of 50% Ge and 50% Nb", "family": "dipole layers between amorphous silica and largely crystalline hafnia", "design": {"dopant": "Nb", "codopant": "Ge", "share": 50}, "added_cations_1e14_per_cm2": {"Ge": 3.63, "Nb": 3.63}, "method": "Learned potentials made this structure. NEP89 quenched the two films, and PET-MAD relaxed them, and then, with every mass set to 25 u, melted the middle of the stack at 5000 K, held it at 3200 K for 4.5 ps, cooled it to 1400 K in 9 ps and then to 100 K, and relaxed it. r²SCAN at 500 eV (PAW, Γ point, dipole correction) then relaxed it for up to 12 steps, towards 0.12 eV/Å. Atoms tagged 0 stayed where the potentials put them, and those tagged 2 moved as one body. The undoped stacks' and crystalline oxides' values were calculated beforehand in the DFT code, with the same PAW files. A threshold shift is the vacuum step of a blank, which is the same stack with a layer of HfO₂, less this stack's.", "check_against_measurements": "This method missed its check: for six elements, differences between mean shifts were 0.32 V off, where 0.25 was allowed and predicting no change gives 0.44. That supports a large change's direction, and not its size. The other quantities are unchecked. No measured shift was compared for Ge. No measured shift was compared for Nb.", "limits": "There is no silicon channel, gate metal or fixed charge, and the layer was put at the interface by hand. The potentials have no explicit long-range electrostatics. PET-MAD's energies favour large dipoles more than r²SCAN's do, so it probably exaggerates differences between layers. The slab's free faces can set its gap. The melt's height is fixed by an assumed volume for each oxide, which the added thickness mostly repeats.", "note": "This is one small glass. Its step scatters from glass to glass by 0.6 to 1.2 V, depending on the layer, so only the mean of many is a prediction. A state's shares are as the DFT code divides it among the atoms, and another division would give other shares.", "zero_of_the_shifts": "The blank only adds HfO₂ to HfO₂, which should shift nothing, yet its vacuum step lies 0.26 ± 0.05 V from that of the stack with no layer, for an unknown cause. So the zero of these shifts is unsure by about that much, and those from the blank were mostly more negative than the measured ones. This layer's mean shift is negative from the blank and positive from the stack with no layer, so the calculation doesn't show which way it moves a threshold.", "threshold_shift_of_all_cells_V": {"mean": -0.135, "standard_error": 0.064, "cells": 125, "mean_from_the_stack_with_no_layer": 0.124}, "r2SCAN": {"vacuum_step_hafnia_less_silica_eV": 0.197, "slab_gap_eV": 2.908, "highest_filled_state_shares": {"O": 0.95, "Si": 0.0, "Hf": 0.04, "Nb": 0.0, "Ge": 0.0}, "lowest_empty_state_shares": {"O": 0.42, "Si": 0.06, "Hf": 0.0, "Nb": 0.35, "Ge": 0.17}, "threshold_shift_V": -1.619, "largest_force_left_eV_per_angstrom": 0.101, "dopants": {"Ge": {"effective_coordination_number": 3.96, "oxygen_bond_angstrom": 1.769, "share_of_its_oxygens_on_Si": 0.33, "share_of_its_oxygens_on_Hf": 0.27}, "Nb": {"effective_coordination_number": 4.92, "oxygen_bond_angstrom": 1.939, "share_of_its_oxygens_on_Si": 0.17, "share_of_its_oxygens_on_Hf": 0.5}}, "Si_O_Si_bridges": 43, "oxygens_on_one_Si": 10, "O_O_bonds": 0}, "structure_from_the_learned_potentials": {"cell_angstrom": [10.5, 10.5, 29.0], "elements": "O O Si O O O O O O Si Si O Si Si Si O O O Si O O O Si O O O Si Si O O Si O O O Si O Si O O Si O O O O O Si O Si O Si Si O O Si Si Si O O O O O Si O O O O Si Si O O O O Hf Hf O Hf O O Hf O Hf O O Hf Hf O Hf O Hf O O O O O O Hf O O O O O Hf O Hf O O Hf Hf O O Hf O O O O O O O O O Hf O O O O Hf O O Hf Hf Hf O O Hf O Hf Hf O O O O O Hf O Nb O O O O O Nb Nb Ge O Nb Ge O O O O O Ge O O O O O O O Ge", "tags": "10000100011111010100010000011110100100011101110110011100100100010010101011121212111122212122221111112211112121212221212212112212111122222222112211111111111111111111111111", "positions_angstrom": [[5.427, 5.087, 9.828], [2.27, 1.735, 8.194], [4.449, 5.534, 5.996], [8.019, 7.15, 5.003], [8.524, 3.012, 6.228], [8.426, 2.826, 10.818], [5.318, 6.712, 5.255], [0.569, 9.319, 8.443], [6.514, 10.289, 7.494], [2.768, 0.739, 9.414], [1.908, 10.232, 11.943], [5.836, 8.216, 9.421], [0.876, 3.491, 14.441], [10.467, 0.848, 13.836], [6.81, 8.898, 8.311], [3.398, 2.074, 16.475], [5.598, 1.404, 5.63], [8.342, 9.017, 9.033], [6.651, 0.181, 5.895], [6.735, 7.722, 7.201], [9.37, 0.597, 7.647], [2.832, 0.841, 12.639], [8.494, 4.187, 7.34], [1.124, 5.967, 8.119], [9.398, 8.479, 6.694], [2.342, 7.92, 6.972], [1.857, 1.486, 6.606], [9.63, 3.566, 10.008], [3.95, 1.393, 10.339], [3.388, 7.288, 13.643], [8.132, 2.366, 12.406], [7.057, 4.287, 8.041], [2.988, 3.382, 11.682], [2.818, 5.676, 5.902], [5.484, 4.293, 8.385], [1.665, 5.493, 10.705], [4.62, 2.615, 6.128], [8.17, 0.663, 5.459], [8.886, 5.684, 6.924], [4.051, 8.051, 12.379], [0.593, 10.15, 12.895], [4.627, 6.959, 11.292], [1.88, 10.378, 6.374], [2.797, 8.889, 11.749], [9.684, 5.198, 10.131], [0.522, 6.04, 9.688], [4.791, 5.529, 7.591], [1.54, 4.055, 11.518], [5.412, 8.901, 12.735], [1.972, 9.331, 7.607], [1.638, 6.504, 6.652], [9.564, 1.818, 12.9], [1.095, 1.878, 14.373], [5.765, 6.689, 10.195], [9.27, 1.555, 6.324], [6.573, 7.714, 5.581], [10.343, 7.506, 10.135], [0.367, 1.914, 6.047], [4.869, 4.063, 5.396], [0.843, 4.212, 12.966], [4.868, 2.918, 7.73], [9.285, 6.987, 6.042], [3.149, 9.836, 8.599], [5.783, 7.723, 15.091], [9.59, 3.572, 8.368], [6.321, 9.27, 5.109], [3.736, 1.952, 11.914], [9.541, 9.507, 7.95], [1.573, 0.316, 10.451], [3.066, 2.214, 5.808], [0.58, 3.104, 10.572], [0.346, 6.641, 5.65], [4.983, 4.535, 19.713], [8.33, 4.309, 19.88], [10.124, 0.372, 20.279], [3.178, 0.834, 22.46], [6.732, 0.722, 20.351], [8.428, 9.926, 21.981], [4.964, 10.311, 19.806], [6.677, 7.521, 23.994], [10.182, 1.717, 18.58], [10.073, 3.091, 20.151], [10.137, 5.744, 20.272], [4.175, 6.497, 15.242], [10.178, 6.082, 22.471], [3.174, 4.708, 23.944], [8.431, 3.417, 23.567], [1.256, 8.106, 19.056], [4.929, 8.669, 23.565], [3.579, 8.904, 19.363], [1.429, 7.198, 22.178], [4.927, 1.953, 22.174], [4.928, 7.2, 22.176], [3.176, 9.958, 23.928], [3.954, 8.244, 16.724], [8.247, 9.936, 19.847], [7.487, 5.098, 15.626], [8.784, 8.068, 19.391], [6.926, 10.033, 14.83], [7.021, 8.73, 17.159], [10.176, 7.52, 23.994], [3.178, 6.081, 22.471], [3.223, 0.714, 20.368], [1.268, 4.31, 19.909], [8.717, 0.278, 17.986], [0.967, 3.212, 18.013], [6.677, 6.084, 22.468], [2.726, 3.779, 17.185], [10.182, 2.268, 23.987], [6.608, 3.42, 19.951], [8.428, 8.672, 23.566], [3.316, 5.761, 16.877], [8.433, 4.676, 21.988], [1.432, 1.952, 22.169], [1.424, 9.924, 21.98], [9.94, 8.464, 17.037], [6.68, 9.964, 23.937], [9.694, 0.208, 15.114], [4.933, 9.925, 21.982], [10.183, 4.71, 23.945], [1.696, 9.936, 19.764], [3.178, 2.264, 23.994], [6.821, 5.913, 20.393], [7.576, 3.712, 13.121], [4.924, 4.674, 21.988], [4.927, 3.417, 23.569], [8.296, 5.707, 18.28], [6.678, 4.711, 23.939], [3.105, 7.019, 18.606], [6.909, 7.186, 18.804], [10.24, 6.895, 18.46], [3.264, 6.016, 20.357], [8.427, 7.201, 22.176], [10.18, 0.833, 22.461], [6.678, 2.27, 23.99], [1.428, 8.668, 23.565], [6.678, 0.835, 22.462], [3.18, 7.518, 23.997], [10.177, 9.962, 23.936], [8.429, 1.952, 22.174], [5.274, 0.402, 17.707], [3.139, 3.645, 19.425], [1.431, 3.416, 23.567], [1.428, 4.672, 21.986], [8.731, 9.494, 16.255], [6.376, 8.818, 19.803], [5.123, 6.301, 18.553], [7.072, 6.458, 13.176], [7.41, 6.545, 10.396], [1.222, 0.517, 18.256], [7.131, 8.301, 13.596], [9.01, 4.514, 16.532], [6.761, 4.934, 14.038], [8.741, 3.206, 17.92], [5.329, 9.377, 16.207], [5.89, 1.066, 14.068], [1.472, 5.697, 18.484], [8.324, 8.657, 12.01], [8.534, 8.157, 14.829], [9.88, 3.622, 15.131], [5.08, 4.944, 14.425], [8.685, 7.686, 10.662], [6.21, 2.116, 15.501], [10.197, 5.87, 16.659], [1.963, 4.189, 15.353], [4.935, 2.143, 12.947], [4.589, 0.034, 14.933], [5.048, 3.597, 17.741], [7.163, 1.12, 12.772], [5.08, 2.06, 16.87]]}, "structure_after_r2SCAN": {"cell_angstrom": [10.5, 10.5, 29.0], "elements": "O O Si O O O O O O Si Si O Si Si Si O O O Si O O O Si O O O Si Si O O Si O O O Si O Si O O Si O O O O O Si O Si O Si Si O O Si Si Si O O O O O Si O O O O Si Si O O O O Hf Hf O Hf O O Hf O Hf O O Hf Hf O Hf O Hf O O O O O O Hf O O O O O Hf O Hf O O Hf Hf O O Hf O O O O O O O O O Hf O O O O Hf O O Hf Hf Hf O O Hf O Hf Hf O O O O O Hf O Nb O O O O O Nb Nb Ge O Nb Ge O O O O O Ge O O O O O O O Ge", "tags": "10000100011111010100010000011110100100011101110110011100100100010010101011121212111122212122221111112211112121212221212212112212111122222222112211111111111111111111111111", "positions_angstrom": [[5.466, 5.109, 9.82], [2.27, 1.735, 8.194], [4.449, 5.534, 5.996], [8.019, 7.15, 5.003], [8.524, 3.012, 6.228], [8.71, 2.805, 10.764], [5.318, 6.712, 5.255], [0.569, 9.319, 8.443], [6.514, 10.289, 7.494], [2.85, 0.758, 9.388], [2.194, 10.369, 11.971], [5.849, 8.213, 9.416], [1.38, 3.731, 14.355], [10.878, 1.115, 13.829], [6.81, 8.898, 8.311], [3.872, 2.32, 16.328], [5.598, 1.404, 5.63], [8.347, 9.01, 9.004], [6.651, 0.181, 5.895], [6.735, 7.722, 7.201], [9.37, 0.597, 7.647], [3.125, 1.04, 12.548], [8.494, 4.187, 7.34], [1.124, 5.967, 8.119], [9.398, 8.479, 6.694], [2.342, 7.92, 6.972], [1.857, 1.486, 6.606], [9.858, 3.595, 9.97], [4.134, 1.381, 10.179], [3.697, 7.538, 13.673], [8.522, 2.482, 12.374], [7.057, 4.287, 8.041], [3.336, 3.485, 11.412], [2.818, 5.676, 5.902], [5.484, 4.293, 8.385], [1.888, 5.616, 10.599], [4.62, 2.615, 6.128], [8.17, 0.663, 5.459], [8.886, 5.684, 6.924], [4.361, 8.223, 12.373], [0.953, 10.314, 13.006], [4.827, 6.995, 11.378], [1.88, 10.378, 6.374], [3.118, 9.064, 11.722], [9.852, 5.211, 10.17], [0.637, 6.096, 9.696], [4.791, 5.529, 7.591], [1.874, 4.151, 11.359], [5.742, 9.051, 12.636], [1.972, 9.331, 7.607], [1.638, 6.504, 6.652], [9.999, 2.035, 12.829], [1.541, 2.11, 14.345], [5.859, 6.693, 10.201], [9.27, 1.555, 6.324], [6.573, 7.714, 5.581], [10.423, 7.534, 10.098], [0.367, 1.914, 6.047], [4.869, 4.063, 5.396], [1.295, 4.337, 12.838], [4.868, 2.918, 7.73], [9.285, 6.987, 6.042], [3.149, 9.836, 8.599], [6.215, 7.881, 15.012], [9.59, 3.572, 8.368], [6.321, 9.27, 5.109], [4.05, 2.049, 11.721], [9.541, 9.507, 7.95], [1.715, 0.388, 10.492], [3.066, 2.214, 5.808], [0.872, 3.211, 10.432], [0.346, 6.641, 5.65], [5.51, 4.905, 19.558], [8.86, 4.671, 19.728], [10.671, 0.738, 20.099], [3.732, 1.234, 22.28], [7.27, 1.084, 20.162], [8.982, 10.326, 21.801], [5.505, 10.648, 19.666], [7.231, 7.921, 23.815], [10.682, 2.054, 18.421], [10.596, 3.44, 20.003], [10.658, 6.11, 20.098], [4.603, 6.662, 15.146], [10.732, 6.482, 22.291], [3.728, 5.108, 23.765], [8.985, 3.817, 23.388], [1.785, 8.497, 18.847], [5.483, 9.069, 23.386], [4.118, 9.265, 19.172], [1.983, 7.598, 21.999], [5.481, 2.352, 21.995], [5.482, 7.6, 21.997], [3.73, 10.358, 23.748], [4.335, 8.483, 16.556], [8.776, 10.274, 19.709], [7.95, 5.311, 15.496], [9.317, 8.424, 19.204], [7.248, 10.231, 14.734], [7.451, 9.011, 16.996], [10.73, 7.92, 23.814], [3.732, 6.481, 22.292], [3.772, 1.085, 20.178], [1.765, 4.668, 19.752], [9.206, 0.595, 17.843], [1.452, 3.575, 17.858], [7.231, 6.484, 22.288], [3.239, 4.029, 17.066], [10.736, 2.667, 23.808], [7.138, 3.799, 19.808], [8.982, 9.072, 23.386], [3.857, 5.97, 16.821], [8.987, 5.076, 21.808], [1.986, 2.352, 21.989], [1.978, 10.324, 21.801], [10.428, 8.804, 16.837], [7.234, 10.364, 23.758], [10.007, 0.609, 15.088], [5.487, 10.325, 21.802], [10.737, 5.11, 23.766], [2.238, 10.314, 19.578], [3.732, 2.664, 23.815], [7.36, 6.278, 20.223], [7.982, 3.862, 13.022], [5.478, 5.074, 21.809], [5.481, 3.817, 23.39], [8.827, 6.052, 18.102], [7.232, 5.111, 23.76], [3.622, 7.371, 18.448], [7.438, 7.528, 18.646], [10.778, 7.256, 18.278], [3.848, 6.404, 20.187], [8.981, 7.601, 21.997], [10.734, 1.233, 22.282], [7.232, 2.67, 23.811], [1.982, 9.068, 23.386], [7.232, 1.235, 22.283], [3.734, 7.918, 23.817], [10.731, 10.362, 23.756], [8.983, 2.352, 21.995], [5.774, 0.667, 17.503], [3.647, 4.021, 19.27], [1.985, 3.816, 23.387], [1.982, 5.072, 21.806], [9.142, 9.796, 16.159], [6.921, 9.164, 19.649], [5.672, 6.642, 18.364], [7.537, 6.622, 13.077], [7.514, 6.559, 10.303], [1.743, 0.891, 18.073], [7.493, 8.474, 13.552], [9.523, 4.856, 16.404], [7.198, 5.107, 13.932], [9.253, 3.545, 17.779], [5.71, 9.632, 16.084], [6.238, 1.227, 13.904], [1.983, 6.071, 18.353], [8.526, 8.828, 11.848], [8.984, 8.484, 14.654], [10.396, 3.921, 15.033], [5.509, 5.136, 14.267], [8.768, 7.706, 10.619], [6.598, 2.356, 15.257], [10.722, 6.212, 16.486], [2.513, 4.462, 15.191], [5.335, 2.213, 12.649], [4.932, 0.237, 14.783], [5.564, 3.83, 17.594], [7.589, 1.222, 12.72], [5.561, 2.327, 16.693]]}, "run_times": ["melt and quench of 2 cells with the learned potential PET-MAD, 64 runs (170 atoms): 2,487 to 5,472 s each on 4 vCPUs (AMD EPYC, Intel Xeon).", "r²SCAN relaxation, 128 runs (170 atoms): 121 to 1,749 s each on 16 vCPUs (AMD EPYC, Intel Xeon).", "HSE06 single point, 4 runs (170 atoms): 461 to 986 s each on 16 vCPUs (AMD EPYC, Intel Xeon)."]}